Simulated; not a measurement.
{"formula": "K2GeF6", "space_group": "P6_3mc", "property": "orbital make-up of the electronic states", "method": {"name": "r²SCAN, with Löwdin's projections of the states", "program": "our DFT code", "known_error": "In our tests on 61 crystals, our DFT code and VASP agreed within 0.05 eV on a centre and 1 point on a share nine times in ten, but another choice of orbitals often changes a share by 10 to 60% of itself, and typically moves a centre by 0.1 eV, or by 0.3 for an early metal's d and 0.7 for a metal's p."}, "notes": ["Our DFT code projects the states on free atoms' orbitals, made orthogonal by Löwdin's method, and our own script averages over energy, so counts and shares are approximate.", "A shell's centre is the mean energy of the middle 80% of its filled states, over all its element's atoms, and its marks are the means around their 10% and 90% points. Its count includes its share of the bonds, so a formally empty shell has one too.", "What a shell has below the lowest energy that is counted, as in the 2s bands of N, O and F, is left out, so its count can be short.", "Energies are from the valence-band top, and states are counted down to −12 eV, or −17 for K 3p and Ge 4s. A shell may have gaps between its marks, so its centre is a mean and needn't be a level. Weight in a distant band can pull a mark far out, and the centre too.", "The shares of the highest filled and the lowest empty state are means over any states that are degenerate with them. Those within 0.3 eV can differ, since a flatter band nearby can outweigh that state.", "The remaining notes are on the crystal's structure and ground state.", "The gap of a halide in r²SCAN is typically 25 to 35% too narrow, by our tests."], "caution": "Some of these results are doubtful; see the notes after them.", "structure": {"cell": {"a": 5.696, "c": 9.26}, "sites": [["K", "2a", 0, 0, 0], ["K", "2b", "1/3", "2/3", 0.2237], ["Ge", "2b", "1/3", "2/3", 0.8402], ["F", "6c", 0.1811, 0.8189, 0.7327], ["F", "6c", 0.4817, 0.5183, 0.9546]], "relaxed_in": "r²SCAN", "starting_structure": "a calculated one from the Materials Project"}, "values": {"filled_shells": {"K 3p": {"electrons_per_atom": 6.0, "centre_eV": -9.03, "lower_mark_eV": -9.1, "upper_mark_eV": -8.9}, "Ge 4s": {"electrons_per_atom": 0.5, "centre_eV": -6.06, "lower_mark_eV": -6.1, "upper_mark_eV": -6.0}, "Ge 4p": {"electrons_per_atom": 0.7, "centre_eV": -3.33, "lower_mark_eV": -3.6, "upper_mark_eV": -2.9}, "F 2p": {"electrons_per_atom": 5.6, "centre_eV": -1.3, "lower_mark_eV": -3.7, "upper_mark_eV": -0.2}}, "shares_within_0.3_eV_of_the_valence_band_top_percent": {"F 2p": 100}, "shares_within_0.3_eV_of_the_conduction_band_bottom_percent": {"Ge 4s": 24, "F 2p": 16, "the rest": 59}, "shares_of_the_highest_filled_state_percent": {"F 2p": 100}, "shares_of_the_lowest_empty_state_percent": {"Ge 4s": 22, "F 2p": 14, "the rest": 63}}, "ground_state": {"method": "r²SCAN", "program": "our DFT code", "energy_above_hull_meV_per_atom": 0, "magnetic_order": "none"}, "notes_on_the_results": {"notes": ["The highest energy at which K 3p holds most of the states is −8.91 eV, and the next band begins 2.65 eV above that.", "The rest of the states lies in shells that aren't named, such as most elements' outer s, or in no orbital, as between the atoms. At the conduction-band bottom it is so large that the named shells are a poor description. Most metals' empty p shells aren't projected on, so their neighbours' counts and shares take in part of that weight."]}, "run_times": {"this_property": ["Our DFT code, r²SCAN single point with density of states (18 atoms, 75 k-points, 726-point k-mesh for the density of states): 20 s on 16 vCPUs (AMD EPYC)."]}}